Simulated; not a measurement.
{"formula": "Ti5Co6Pd", "space_group": "Cmmm", "property": "plasma frequency and Fermi velocity", "method": {"name": "r²SCAN", "program": "The DFT code and BoltzTraP2 26.3.1", "known_error": "In our tests on 28 metals, its plasma frequencies missed the measured ones by 13% in the median and were mostly too high, most of all in the magnets Fe and FeSn, at 1.7 and 2.6 times the measured."}, "notes": ["BoltzTraP2 interpolated the bands from 228 irreducible k-points. The sums over the Fermi surface are at 300 K, without spin–orbit coupling. The plasma frequency is Drude's, unscreened. All electrons are taken to have one mean free path λ, which isn't calculated. Correlations that make electrons heavier are left out.", "These are the figures of the magnetic order that is given, and can change much with that order.", "The remaining notes are on the crystal's structure and ground state.", "r²SCAN puts the magnetic metals Cr, Fe and Co too low in energy beside many of their compounds, so one that has been made can seem unstable, most of all where that element is among its competing phases.", "r²SCAN can give a metal moments that are too large, or that the real one lacks, and can choose the wrong order."], "values": {"plasma_frequency_eV": 2.35, "rms_fermi_velocity_1e5_m_per_s": 2.35, "resistivity_times_mean_free_path_1e-16_ohm_m2": 22.1, "lowest_plasma_frequency_eV": 1.83, "highest_plasma_frequency_eV": 2.75, "resistivity_times_mean_free_path_along_best_axis_1e-16_ohm_m2": 16.4, "resistivity_times_mean_free_path_along_worst_axis_1e-16_ohm_m2": 36.5}, "structure": {"cell": {"a": 4.222, "b": 12.654, "c": 5.893}, "sites": [["Ti", "2a", 0, 0, 0], ["Ti", "4i", 0, 0.3325, 0], ["Ti", "4j", 0, 0.3419, 0.5], ["Co", "4l", 0, 0.5, 0.2305], ["Co", "8n", 0, 0.1724, 0.2476], ["Pd", "2d", 0, 0, 0.5]], "relaxed_in": "r²SCAN", "starting_structure": "a calculated one from the Alexandria database"}, "ground_state": {"method": "r²SCAN", "program": "dft", "energy_above_hull_meV_per_atom": 54, "magnetic_order": "antiferromagnetic"}, "notes_on_the_results": {"notes": ["The plasma frequency is 2.75 eV along a, 2.39 along b and 1.83 along c, with a root mean square of 2.35. On their own k-mesh, these sums have 0.50 states per eV and atom at the Fermi level.", "The resistivity times λ is 16.4 × 10⁻¹⁶ Ω m² along a, 21.0 along b and 36.5 along c, with a harmonic mean of 22.1."]}, "run_times": {"this_property": ["r²SCAN single point with band energies, 3 runs (12 atoms, 576 k-points, spin-polarised): from 44 s (bands at 99 k-points) to 81 s (bands at 320 k-points) on 16 vCPUs (AMD EPYC), summing to 3.1 min.", "BoltzTraP2, band interpolation and Boltzmann transport, 2 runs (12 atoms, 14 bands): 5 s (228 irreducible k-points) and 6 s (99 irreducible k-points) on 4 vCPUs (AMD EPYC).", "Together these used 50 vCPU-minutes."]}}